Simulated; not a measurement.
{"formula": "AcCl3", "space_group": "P6_3/m", "property": "point defect", "of": {"defect": "Cl vacancy"}, "method": {"name": "DD-RSH-CAM supercell at one k-point, with the atoms held where r²SCAN+rVV10 left them after a search in PBEsol, and corrected for its size", "program": "VASP 6.6.1, with our DFT code for the band gap and the permittivities, and pydefect 0.10.1 for the correction", "known_error": "Seven anion vacancies' levels were 0.2 eV from measured ones on average."}, "notes": ["Charges from +1 to −1 were calculated, in a supercell of 48 atoms whose images lie 11.9 Å apart. There, at one mean-value k-point, away from Γ, VASP relaxed six defect structures with PBEsol, and then, with r²SCAN+rVV10, the best at each charge that the defect held. A relaxation stops, often at its first step in the second functional, once it is predicted to gain under 4 meV more in the first or 8 meV in the second, and that gain is counted. One that runs out of steps may have up to 50 meV left. The size correction (after Kumagai and Oba) uses a static permittivity of 7.0 to 9.3 by axis.", "The remaining notes are on the crystal's structure and ground state.", "The gap of a halide in r²SCAN+rVV10 is typically 25 to 35% too narrow, by our tests."], "caution": "The crystal's structure or ground state is in some doubt; see the notes after the results.", "structure": {"cell": {"a": 7.615, "c": 4.553}, "sites": [["Ac", "2c", "1/3", "2/3", 0.25], ["Cl", "6h", 0.3861, 0.0867, 0.25]], "relaxed_in": "r²SCAN+rVV10", "starting_structure": "a measured one from the Crystallography Open Database"}, "values": {"host_band_gap_eV": 7.95, "stable_charges": [1, 0, -1], "transition_levels": [{"charges": "+1/0", "above_valence_band_eV": 5.92, "below_conduction_band_eV": 2.03}, {"charges": "0/-1", "above_valence_band_eV": 6.83, "below_conduction_band_eV": 1.12}]}, "ground_state": {"method": "r²SCAN+rVV10", "program": "our DFT code", "energy_above_hull_meV_per_atom": 0, "magnetic_order": "none"}, "notes_on_the_results": {"notes": ["VASP then ran DD-RSH-CAM on three of the defect's structures and on the perfect cell, with the atoms held. Those are the states that were stable in r²SCAN or might become so, and the hybrid hasn't tested any other charge. The valence-band top is the perfect cell's highest level, moved by r²SCAN's step from its k-point to the true top, and the gap of 8.0 eV is DD-RSH-CAM's by our DFT code. These values leave out spin–orbit coupling, which narrows the ground state's gap by 0.05 eV. DD-RSH-CAM's share of exact exchange falls from 100% at short range to 31% at long range, which is the inverse of the crystal's electronic permittivity, and is half way between at 0.4 Å.", "As the Fermi level rises through the gap, the defect's charge goes from +1 to 0, then −1. (+1/0) lies 5.92 eV above the valence-band top and 2.03 eV below the conduction-band bottom. (0/−1) lies 6.83 eV above the valence-band top and 1.12 eV below the conduction-band bottom.", "Counting from the valence-band top, the study from r²SCAN+rVV10's energies, in HSE06's gap of 6.4 eV, has (+1/0) at 4.75 eV; (0/−1) at 5.79 eV. That puts (+1/0) 1.62 eV and (0/−1) 0.58 eV below HSE06's conduction-band bottom.", "At a charge of +1, its 3 nearest Ac (at first 3.02 to 3.04 Å away) move about 0.2 Å outwards, and its 8 nearest Cl (at first 3.50 Å away) move by up to 0.3 Å inwards. At a charge of 0, with one unpaired electron and 82% of the atoms' spin on three Ac, its 3 nearest Ac (at first 3.02 to 3.04 Å away) move about 0.05 Å inwards, and its 8 nearest Cl (at first 3.50 Å away) move about 0.05 Å inwards. At a charge of −1, its 3 nearest Ac (at first 3.02 to 3.04 Å away) move about 0.2 Å inwards, and its 8 nearest Cl (at first 3.50 Å away) move about 0.05 Å outwards.", "The remaining notes are on the crystal's structure and ground state.", "Learned potentials relaxed some other structures of this formula and put them higher, and DFT didn't calculate them, so one may still be lower."]}, "run_times": {"this_property": ["Our DFT code, r²SCAN DFPT permittivity and Born charges with their ground state (8 atoms, 45 k-points, 96-point k-mesh for the field's response in a reduced basis, 640-point k-mesh for the sum of the electric susceptibility): 3.4 min on 4 vCPUs (AMD EPYC).", "Our DFT code, RPA@r²SCAN dielectric matrix at one q-point with its ground state (8 atoms, 2 k-points, 954 empty bands, 150 eV screening cutoff): 24 s on 16 vCPUs (Intel Xeon).", "Our DFT code, DD-RSH-CAM single point (8 atoms, 36 k-points): 19 s on 16 vCPUs (AMD EPYC).", "Our DFT code, DD-RSH-CAM's screened stand-in single point with band energies (8 atoms, 36 k-points, bands at 1 k-point): 46 s on 16 vCPUs (Intel Xeon).", "Our DFT code, r²SCAN single point, 2 runs (8 atoms): 4 s (45 k-points) and 9 s (200 k-points) on 4 vCPUs (AMD EPYC).", "Our DFT code, r²SCAN single point with band energies, 3 runs (8 atoms): from 4 s (45 k-points, bands at 11 k-points) to 10 s (112 k-points, bands at 4 k-points) on 4 vCPUs (AMD EPYC), summing to 23 s.", "Our DFT code, HSE06 single point with band energies (8 atoms, 36 k-points, bands at 1 k-point): 40 s on 16 vCPUs (AMD EPYC).", "Our DFT code, r²SCAN DFPT Γ-point phonons, permittivity and Born charges with their ground state (8 atoms, 45 k-points, 96-point k-mesh for the field's response in a reduced basis, 640-point k-mesh for the sum of the electric susceptibility): 2.0 min on 16 vCPUs (AMD EPYC).", "pydefect, finite-size charge corrections, 7 runs: 2 to 3 s each on 4 vCPUs, summing to 16 s.", "Its runs, timed or not, include those on the perfect crystal, and the semilocal search for the defect's structures."]}}